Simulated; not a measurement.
{"formula": "Cs2AgCrS4", "space_group": "Fddd", "property": "band gap", "method": {"name": "HSE06, without phonons or spin–orbit coupling", "program": "dft", "known_error": "In our tests on 44 magnetic insulators of 3d metals, HSE06 missed the measured gap, mostly an edge of absorption, by 0.7 eV on average, and was usually too wide."}, "notes": ["The least direct gap is taken within one spin.", "HSE06's band edges were sought on its k-mesh, at points where the ground state's bands lie at or near their edges, and where its own levels pointed to a narrower gap. So a place that symmetry doesn't fix is usually taken from those bands, and is only rough.", "HSE06 can open a false gap in a magnetic chalcogenide, pnictide or intermetallic compound of V, Cr, Fe, Co or Ni that is really a metal, or make a real gap far too wide: in one of our tests three times the measured one.", "Coordinates of k are in the reciprocal axes of the conventional cell.", "The remaining notes are on the crystal's structure and ground state.", "Without a U, r²SCAN+rVV10 can turn an insulating sulfide or selenide with moments into a metal, as r²SCAN did GaV₄S₈ in our tests, though most such metals had no gap in HSE06 either.", "r²SCAN+rVV10 can give a metal moments that are too large, or that the real one lacks, and can choose the wrong order."], "values": {"band_gap_eV": 0.93, "gap_type": "indirect", "valence_top_at": "near k = (0.51, 0, 0)", "conduction_bottom_at": "near k = (0.2, 0, 0)", "least_direct_gap_eV": 0.98, "least_direct_gap_at": "near k = (0.46, 0.07, 0)"}, "structure": {"origin_choice": 2, "cell": {"a": 5.848, "b": 13.588, "c": 23.651}, "sites": [["Cs", "16g", 0.125, 0.125, 0.301], ["Ag", "8a", 0.125, 0.125, 0.125], ["Cr", "8b", 0.125, 0.125, 0.625], ["S", "32h", 0.0794, 0.2814, 0.822]], "relaxed_in": "r²SCAN+rVV10", "starting_structure": "a calculated one from the Alexandria database"}, "ground_state": {"method": "r²SCAN+rVV10", "program": "dft", "energy_above_hull_meV_per_atom": 70, "band_gap_eV": 0.0, "magnetic_order": "ferromagnetic"}, "notes_on_the_results": {"notes": ["Both edges belong to the majority spin.", "The structure was relaxed as a metal's, since r²SCAN+rVV10 leaves it no gap."]}, "run_times": {"this_property": ["HSE06 single point with band energies, 3 runs (16 atoms, 40 k-points, spin-polarised): from 2.3 min (bands at 7 k-points) to 2.9 min (bands at 16 k-points) on 32 vCPUs (Intel Xeon), summing to 7.7 min.", "PBEsol+U single point, 4 runs (16 atoms, 9 k-points, spin-polarised): 13 to 23 s each on 4 vCPUs (Intel Xeon), summing to 79 s.", "PBEsol+U search for the lowest filling of the orbitals (16 atoms, 9 k-points, spin-polarised, light settings): 2.2 min on 4 vCPUs (Intel Xeon).", "Together these used 4.3 vCPU-hours."]}}